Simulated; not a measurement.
{"formula": "Au14ZnIn", "space_group": "P4/mmm", "property": "optical response and colour of a metal", "method": {"name": "r²SCAN", "program": "dft", "known_error": "In our tests on 21 metals, its reflectance near 633 nm missed the measured one by 4 percentage points in the median, but by 19 to 28 in copper, TiN and AuAl₂, and in an earlier test by 38 in VN."}, "notes": ["The spectrum is that of independent particles, without local fields or spin–orbit coupling. The free electrons' damping isn't calculated, but taken as 0.1 eV. The transitions between bands are smeared by 0.1 eV, and their lifetimes, which would smooth peaks and dips, are left out.", "A reflectance is a flat surface's at normal incidence, and the colour is that of its mirror reflection in daylight. They and ε are means over polarisations. The film is free-standing and has that mean ε, and the sunlight is AM1.5G. The sphere is far smaller than the wavelength, and a value for a range is a mean over photon energy.", "r²SCAN puts the filled d bands of Au too high, so any transitions from them begin too low, in a true metal by some tenths of an eV.", "The lowest plasmon is taken as the first energy at which ε₁ rises through zero with an ε₂ under 2, or under 5 if that zero is sharp."], "values": {"unscreened_plasma_energy_of_free_electrons_eV": 7.51, "least_unscreened_plasma_energy_over_polarisations_eV": 7.35, "polarisation_of_plasmon_and_onset": "none, as they are those of the mean ε", "lowest_plasmon_eV": null, "interband_onset_eV": null, "reflectance_percent": {"450 nm": 47, "550 nm": 60, "633 nm": 88, "650 nm": 89}, "permittivity_at_633_nm": {"ε1": -13, "ε2": 3.3}, "interband_ε2": {"0.5 eV": 72, "0.75 eV": 28, "1 eV": 12, "1.25 eV": 6.5, "1.5 eV": 4.2, "2 eV": 2.5, "3 eV": 8.7, "5 eV": 4.4}, "plasmonic_quality_−ε1/ε2_at_633_nm": 3.8, "colour_CIELAB": {"L*": 84, "a*": 17, "b*": 17, "C*": 24}, "sunlight_absorbed_by_an_opaque_piece_percent": 20, "daylight_through_a_10_nm_film_percent": 56, "width_of_hyperbolic_range_eV": 0.0, "absorption_of_a_small_sphere_in_water_um2_per_um3": {"400 to 700 nm": 29, "700 to 1350 nm": 1.1}, "mean_interband_ε2_from_800_to_2500_nm": 19}, "structure": {"cell": {"a": 5.837, "c": 8.234}, "sites": [["Au", "1a", 0, 0, 0], ["Au", "1c", 0.5, 0.5, 0], ["Au", "2e", 0, 0.5, 0.5], ["Au", "2f", 0, 0.5, 0], ["Au", "8r", 0.2465, 0.2465, 0.2534], ["Zn", "1b", 0, 0, 0.5], ["In", "1d", 0.5, 0.5, 0.5]], "relaxed_in": "r²SCAN", "starting_structure": "a calculated one from the Alexandria database"}, "ground_state": {"method": "r²SCAN", "program": "dft", "energy_above_hull_meV_per_atom": 11, "magnetic_order": "none"}, "notes_on_the_results": {"notes": ["The free electrons' plasma energy is 7.51 eV (7.6 across c and 7.4 along c). The mean ε₁ first rises through zero at 5.03 eV, but with an ε₂ of 4.4 that is too damped to count as a plasmon. With such a loss a zero counts only if its width is under a fifth of its energy, and this one's width is 4.93 eV. The mean ε has no plasmon up to 23 eV.", "Up to 8 eV, the mean ε₂ of the transitions between bands has a local peak of 8.7 at 2.8 eV. It is already over 1 at 0.3 eV, the lowest energy that is looked at, so no onset is given.", "Between 0.5 and 5 eV, a small sphere of it in water absorbs with its most prominent peak at 2.26 eV, where its cross-section for each volume is 52 μm² per μm³ and ε is −4.5 + 4.3i for the polarisation that absorbs most. By 5 eV that cross-section has risen further, to 75. The sphere's plasmon needs ε₁ near −3.5 and a small ε₂.", "From 7.52 eV to 7.74 eV, ε₁ is negative for one polarisation and positive for another, and that is the widest of several such stretches. But to count as hyperbolic it has to be larger in size than ε₂ in both, and no such range is 0.05 eV wide. Within that stretch it comes nearest at 7.56 eV, where ε is −0.07 + 4.7i across c and 0.08 + 4.5i along c.", "The remaining notes are on the crystal's structure and ground state.", "The crystal's relaxation began in space group Amm2 with 16 atoms in the primitive cell, and ended within 0.03 Å of the higher symmetry of space group P4/mmm."]}, "run_times": {"this_property": ["r²SCAN single point with independent-particle optics (16 atoms, 216 k-points, 231 bands, k·p interpolation between the k-points): 8.4 min on 4 vCPUs (Intel Xeon)."]}}